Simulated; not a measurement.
{"formula": "Sr4Ag3Au", "space_group": "Pmm2", "property": "plasma frequency and Fermi velocity", "method": {"name": "r²SCAN", "program": "The DFT code and BoltzTraP2 26.3.1", "known_error": "In our tests on 28 metals, its plasma frequencies missed the measured ones by 13% in the median and were mostly too high, most of all in the magnets Fe and FeSn, at 1.7 and 2.6 times the measured."}, "notes": ["BoltzTraP2 interpolated the bands from 2520 irreducible k-points. The sums over the Fermi surface are at 300 K, without spin–orbit coupling. The plasma frequency is Drude's, unscreened. All electrons are taken to have one mean free path λ, which isn't calculated. Correlations that make electrons heavier are left out."], "structure": {"cell": {"a": 4.402, "b": 4.756, "c": 11.859}, "sites": [["Sr", "1a", 0, 0, 0], ["Sr", "1b", 0, 0.5, 0.273], ["Sr", "1c", 0.5, 0, 0.4985], ["Sr", "1d", 0.5, 0.5, 0.7835], ["Ag", "1a", 0, 0, 0.7085], ["Ag", "1b", 0, 0.5, 0.5708], ["Ag", "1c", 0.5, 0, 0.208], ["Au", "1d", 0.5, 0.5, 0.0649]], "relaxed_in": "r²SCAN", "starting_structure": "a calculated one from the Open Quantum Materials Database"}, "values": {"plasma_frequency_eV": 4.15, "rms_fermi_velocity_1e5_m_per_s": 5.72, "resistivity_times_mean_free_path_1e-16_ohm_m2": 18.1, "lowest_plasma_frequency_eV": 3.48, "highest_plasma_frequency_eV": 4.88, "resistivity_times_mean_free_path_along_best_axis_1e-16_ohm_m2": 13.8, "resistivity_times_mean_free_path_along_worst_axis_1e-16_ohm_m2": 26.2}, "ground_state": {"method": "r²SCAN", "program": "dft", "energy_above_hull_meV_per_atom": 1, "magnetic_order": "none"}, "notes_on_the_results": {"notes": ["The plasma frequency is 4.88 eV along b, 3.97 along a and 3.48 along c, with a root mean square of 4.15. On their own k-mesh, these sums have 0.63 states per eV and atom at the Fermi level.", "The resistivity times λ is 13.8 × 10⁻¹⁶ Ω m² along b, 18.3 along a and 26.2 along c, with a harmonic mean of 18.1."]}, "run_times": {"this_property": ["r²SCAN single point with band energies (8 atoms, 192 k-points, bands at 64 k-points): 26 s on 4 vCPUs (AMD EPYC).", "r²SCAN single point with band energies, 9 runs (8 atoms, 192 k-points): from 15 s (bands at 158 k-points) to 65 s (bands at 1,260 k-points) on 16 vCPUs (AMD EPYC), summing to 5.3 min.", "BoltzTraP2, band interpolation and Boltzmann transport, 5 runs (8 atoms, 6 bands): from 6 s (158 irreducible k-points) to 31 s (2,520 irreducible k-points) on 4 vCPUs (AMD EPYC), summing to 58 s.", "Together these used 91 vCPU-minutes."]}}